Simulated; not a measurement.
{"formula": "BaPd2Si", "space_group": "Cmcm", "property": "orbital make-up of the electronic states", "method": {"name": "r²SCAN, with Löwdin's projections of the states", "program": "our DFT code", "known_error": "In our tests on 61 crystals, our DFT code and VASP agreed within 0.05 eV on a centre and 1 point on a share nine times in ten, but another choice of orbitals often changes a share by 10 to 60% of itself, and typically moves a centre by 0.1 eV, or by 0.3 for an early metal's d and 0.7 for a metal's p."}, "notes": ["Our DFT code projects the states on free atoms' orbitals, made orthogonal by Löwdin's method, and our own script averages over energy, so counts and shares are approximate.", "A shell's centre is the mean energy of the middle 80% of its filled states, over all its element's atoms, and its marks are the means around their 10% and 90% points. Its count includes its share of the bonds, so a formally empty shell has one too.", "Energies are from the Fermi level, and states are counted down to −12 eV, or −17 for Ba 5p and Si 3p. A shell may have gaps between its marks, so its centre is a mean and needn't be a level. Weight in a distant band can pull a mark far out, and the centre too.", "Densities of states are of both spins, and are converged to about 5%, except beside narrow peaks and in dips. Those at the Fermi level are averaged over about 0.1 eV, so beside a steep edge they take in its tail.", "The rest of the states lies in shells that aren't named, such as most elements' outer s, or in no orbital, as between the atoms. Most metals' empty p shells aren't projected on, so their neighbours' counts and shares take in part of that weight.", "The empty d shell of Ba is projected on for the shares, and not for the counts.", "The d shell of Ba is wide enough to take in part of the neighbours' states, so its weight at the Fermi level can be too high.", "These states are calculated without spin–orbit coupling, which would split Ba 5p."], "values": {"filled_shells": {"Ba 5p": {"electrons_per_atom": 6.0, "centre_eV": -14.17, "lower_mark_eV": -14.5, "upper_mark_eV": -13.7}, "Pd 4d": {"electrons_per_atom": 9.4, "centre_eV": -3.51, "lower_mark_eV": -5.2, "upper_mark_eV": -2.1}, "Si 3p": {"electrons_per_atom": 3.1, "centre_eV": -3.4, "lower_mark_eV": -5.7, "upper_mark_eV": -0.7}}, "states_at_the_fermi_level_per_eV_per_atom": 0.39, "mean_states_per_eV_per_atom_in_ranges_from_the_fermi_level": {"−1.5 to 0 eV": 0.37, "−0.3 to 0 eV": 0.32, "0 to 0.3 eV": 0.57, "0 to 1.5 eV": 0.58}, "shares_at_the_fermi_level_percent": {"Ba 5d": 35, "Si 3p": 25, "Pd 4d": 22, "the rest": 18}, "states_at_the_fermi_level_per_eV_per_atom_of_its_element": {"Ba 5d": 0.55, "Pd 4d": 0.17, "Si 3p": 0.4}}, "structure": {"cell": {"a": 4.156, "b": 12.402, "c": 7.011}, "sites": [["Ba", "4c", 0, 0.0639, 0.25], ["Pd", "8f", 0, 0.3137, 0.0586], ["Si", "4c", 0, 0.7895, 0.25]], "relaxed_in": "r²SCAN", "starting_structure": "a calculated one from the Open Quantum Materials Database"}, "ground_state": {"method": "r²SCAN", "program": "our DFT code", "energy_above_hull_meV_per_atom": 23, "magnetic_order": "none"}, "notes_on_the_results": {"notes": ["Within 1.5 eV of the Fermi level the density of states, per eV and atom and averaged over about 0.1 eV, is highest (0.69) at +0.30 eV. Within 1.5 eV of the Fermi level it is lowest (0.28) at −0.50 eV.", "The remaining notes are on the crystal's structure and ground state.", "Another structure of this formula, one from OQMD in space group Pnma, lies 19 meV per atom below the crystal."]}, "run_times": {"this_property": ["Our DFT code, r²SCAN single point with density of states, 2 runs (8 atoms, 405 k-points, 2,890-point k-mesh for the density of states): 22 to 58 s each on 16 vCPUs.", "Of these, the runs added for the analysis of the shells (methods run: r²SCAN) used 15 vCPU-minutes.", "Of these, the runs added for the analysis of the Fermi level (methods run: r²SCAN) used 5.9 vCPU-minutes.", "A calculation may also rest on runs that weren't added for it."]}}